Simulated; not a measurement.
{"formula": "Mg12RhIn3", "space_group": "P4/mmm", "property": "plasma frequency and Fermi velocity", "method": {"name": "r²SCAN", "program": "The DFT code and BoltzTraP2 26.3.1", "known_error": "In our tests on 28 metals, its plasma frequencies missed the measured ones by 13% in the median and were mostly too high, most of all in the magnets Fe and FeSn, at 1.7 and 2.6 times the measured."}, "notes": ["BoltzTraP2 interpolated the bands from 2772 irreducible k-points. The sums over the Fermi surface are at 300 K, without spin–orbit coupling. The plasma frequency is Drude's, unscreened. All electrons are taken to have one mean free path λ, which isn't calculated. Correlations that make electrons heavier are left out."], "values": {"plasma_frequency_eV": 6.04, "rms_fermi_velocity_1e5_m_per_s": 8.6, "resistivity_times_mean_free_path_1e-16_ohm_m2": 12.2, "lowest_plasma_frequency_eV": 5.49, "highest_plasma_frequency_eV": 6.29, "resistivity_times_mean_free_path_along_best_axis_1e-16_ohm_m2": 11.3, "resistivity_times_mean_free_path_along_worst_axis_1e-16_ohm_m2": 14.5}, "structure": {"cell": {"a": 4.404, "c": 17.282}, "sites": [["Mg", "1a", 0, 0, 0], ["Mg", "1b", 0, 0, 0.5], ["Mg", "2g", 0, 0, 0.2386], ["Mg", "4i", 0, 0.5, 0.1065], ["Mg", "4i", 0, 0.5, 0.3696], ["Rh", "1c", 0.5, 0.5, 0], ["In", "1d", 0.5, 0.5, 0.5], ["In", "2h", 0.5, 0.5, 0.2397]], "relaxed_in": "r²SCAN", "starting_structure": "a calculated one from the Alexandria database"}, "ground_state": {"method": "r²SCAN", "program": "dft", "energy_above_hull_meV_per_atom": 40, "magnetic_order": "none"}, "notes_on_the_results": {"notes": ["The plasma frequency is 6.29 eV in the ab plane and 5.49 along c, with a root mean square of 6.04. On their own k-mesh, these sums have 0.39 states per eV and atom at the Fermi level.", "The resistivity times λ is 11.3 × 10⁻¹⁶ Ω m² in the ab plane and 14.5 along c, with a harmonic mean of 12.2."]}, "run_times": {"this_property": ["r²SCAN single point with band energies, 12 runs (16 atoms, 243 k-points): from 7 s (bands at 40 k-points) to 64 s (bands at 1,386 k-points) on 16 vCPUs, summing to 5.7 min.", "BoltzTraP2, band interpolation and Boltzmann transport, 6 runs (16 atoms, 13 bands): from 12 s (40 irreducible k-points) to 91 s (2,772 irreducible k-points) on 4 vCPUs (AMD EPYC), summing to 2.8 min.", "Together these used 1.7 vCPU-hours."]}}